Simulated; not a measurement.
{"formula": "YMn2Ga2C", "space_group": "P4/mmm", "property": "magnetic ground state among collinear orders", "method": {"name": "r²SCAN", "program": "dft", "known_error": "On metals of V to Ni other than oxides and halides in our tests, it told rightly whether a magnet has a net moment or is an antiferromagnet in 82 of 96, made strong magnets' net moments 14% too large on average, and gave moments to 13 of 22 that have no magnetic order. Its competing phases and elements may have used one too. Put on one zero, their energies agreed within 0.13 meV per atom in nine of ten, but about one magnetic run in fifty ended in another state."}, "notes": ["The moments are spins alone, and a site's is that within a sphere whose radius is about 0.4 of its atom's shortest bond.", "Plain r²SCAN's moments in the antiferromagnetic metals that we tested were about right where the measured ones are large, but 1 to 2 μB too high where those are about 2 μB or less. Plain r²SCAN also gives moments, small or large, to many metals that have no magnetic order."], "caution": "Some of these results are doubtful; see the notes after them.", "values": {"magnetic_order": "antiferromagnetic", "kind_of_order_is_decided_in_this_method": true, "net_moment_μB_per_formula_unit": 0.0, "site_moments_μB": {"Mn": [2.8, -2.8], "Ga": [0.09, -0.09], "C": [0.25, -0.25]}, "list_of_orders": [{"order": "the ground state's order (spins opposed in none of the Mn–Mn pairs at 2.85 Å, none of the other Mn–Mn pairs at 4.02 Å and all of the Mn–Mn pairs at 5.54 Å)", "energy_meV_per_magnetic_atom": -43}, {"order": "parallel spins", "energy_meV_per_magnetic_atom": 0}, {"order": "spins opposed in half of the Mn–Mn pairs at 2.85 Å, none of the other Mn–Mn pairs at 4.02 Å and none of the Mn–Mn pairs at 5.54 Å", "energy_meV_per_magnetic_atom": 16.6}, {"order": "spins opposed in all of the Mn–Mn pairs at 2.85 Å, none of the other Mn–Mn pairs at 4.02 Å and none of the Mn–Mn pairs at 5.54 Å", "energy_meV_per_magnetic_atom": 129}]}, "structure": {"cell": {"a": 4.035, "c": 5.551}, "sites": [["Y", "1a", 0, 0, 0], ["Mn", "2e", 0, 0.5, 0.5], ["Ga", "2h", 0.5, 0.5, 0.2172], ["C", "1b", 0, 0, 0.5]], "relaxed_in": "r²SCAN", "starting_structure": "a calculated one from the Alexandria database"}, "ground_state": {"method": "r²SCAN", "program": "dft", "energy_above_hull_meV_per_atom": 8}, "notes_on_the_results": {"notes": ["By their coarse meshes of k-points, the list's energies can be several meV off.", "Spins are parallel out to 4.03 Å, and opposed in all of the Mn–Mn pairs at 5.55 Å and in none at 5.71 Å. The spins form alternating (001) layers, 5.6 Å apart.", "This is the lowest state found from nine collinear starts. The list's distances and energies, per Mn, are from rougher runs with fewer k-points, on the structure relaxed from parallel spins. With the two compared states relaxed and with the full k-points, this state lies 45 meV per Mn below parallel spins. The list leaves out further states, from +28 up."]}}